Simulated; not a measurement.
{"subject": "A step of wet etching: the Ge–Si bond of GeH₂(SiH₃)–SiH₃, attacked in water by HF₂⁻, with 4 further water molecules", "context": "The cluster is a free molecule that stands for one site of SiGe, with no lattice to hold it. The etchant is met in buffered and dilute HF. Clusters and etchants are crossed systematically, so this needn't be a workable etch, and one step's rate isn't a film's etch rate.", "cluster_smiles": "[SiH3][GeH2:1][SiH3:2]", "etchant_smiles": "[F-:3].F", "numbered_atoms": "1 is the centre, 2 leaves it, and 3 or an atom like it attacks. Protons on N, O, S and halogens are free to move, so the names are of the starting forms.", "total_charge": -1, "method": {"search": "A learned potential (OrbMol-v2), with a correction for the solvent that we fitted to DFT, searched at random for the complexes, intermediates and saddles, with protons passing directly or by way of the other molecules. It kept only paths on which the named etchant breaks the named bond, though a water may bind the centre too, and which leave the cluster's other bonds whole. So an attack by another of the molecules, on another bond or on a capping group may be faster. Most of that search ran on a quicker network that we taught to copy the potential, which then refined the lowest. All structures are closed shells, so no path by way of radicals, or of the solid's own electrons and holes, was searched.", "structures_and_vibrations": "B3LYP-D4 in PySCF, in a C-PCM continuum of water with SMD's radii (but at least 2 Å for metals), then converged the lowest candidates, followed each saddle downhill to both its ends by relaxations in short steps, and gave the vibrations, by differences of its forces. Its basis is def2-SVP on H to F, and def2-TZVP on heavier atoms without the main groups' f functions, with diffuse functions on N, chalcogens and halogens. Every structure, vibration and energy here is from DFT or beyond. ", "energies": "Final energies are single points by PySCF, in the def2-TZVPD basis with density fitting, in SMD's continuum of water at 25 °C, with SMD18's radii for Br and I and at least 2 Å for each metal. Elements past Kr have def2's scalar-relativistic core potentials, and there is no other relativity, no spin–orbit coupling and no counterpoise correction. The second continuum is C-PCM, with 1.2 times the van der Waals radii (1.32 Å for H, and at least 2.4 Å for metals) and no surface tensions. The values in a vacuum are on the same structures. There most ions with two or more negative charges don't bind their last electrons, which only the basis holds in. CCSD(T) is a composite estimate of its basis limit in a vacuum, with ωB97M-V's solvation energy added: Hartree–Fock in quadruple zeta, MP2's correlation extrapolated from triple and quadruple zeta (both by PySCF), and Psi4's DLPNO-CCSD(T) less its local MP2 in triple zeta, with its normal cut-offs, but for a tight one on pairs and looser ones on triples. The bases are jun-cc-pV(n+d)Z for H, B to F and Al to Cl, cc-pwCVnZ for the d block, and aug-cc-pwCVnZ less its highest diffuse shell for the heavier p block, with core potentials from Cu on. The d block's outer cores and the heavier p block's d shells are correlated, and other cores are frozen. On 14 small reactions of ours, the local approximation was 0.014 eV (0.6% of their mean size) from canonical CCSD(T) on average, and at most 0.04 eV (3%), and bound every complex a little too weakly.", "charges_and_bond_orders": "Charges, Wiberg's bond orders (both in intrinsic atomic orbitals) and frontier levels are ωB97M-V's in SMD. Atoms are numbered by their lines in that point's own structure, and angles are in degrees.", "free_energies": "A free energy adds to each method's energy the zero-point and thermal terms of a rigid rotor and harmonic oscillator, with Grimme's free-rotor entropy for soft modes, at 1 mol/L. Each state is the lowest arrangement that was found for it, with no symmetry number or entropy of conformers, so values are for one bond. Changes of conformer and of hydrogen bonds, the moves of protons away from an intermediate's centre or within the reactants' and products' complexes, and a metal's uptake of water are all taken to be fast.", "barriers_and_rates": "The barrier is the largest rise in free energy along the path, from the separate reactants, their complex, or any intermediate that is reached before that rise's top. B3LYP-D4, with estimated thermal terms, judges which minima off the path are so reached. But where such a minimum seemed deep enough to raise the barrier, and its way in lay within about 30 kJ/mol of that top, ωB97M-V at 25 °C settles it for all methods. Every method's barrier is along the path that is lowest by ωB97M-V, which needn't be its own lowest. Rates are Eyring's, with no tunnelling or recrossing. The continuum is that of pure water at 25 °C at every temperature, which is a rough stand-in for a hot or concentrated bath, and its own entropy is counted in the energy. Bringing molecules together costs a gas's entropy here, so a barrier from the separate reactants probably grows too fast with temperature, by roughly 15 kJ/mol in 100 K, and these rates give no reliable activation energy."}, "known_errors": "These calculations missed their check against measurements, in every method. On 31 measured rates of molecules in water, ωB97M-V's barriers are 13 kJ/mol (17%) off on average, which is over a hundredfold in rate. It orders 49 of 53 clearly different pairs of molecules' rates rightly, but its differences are about as far off as the measured ones are large. Against 19 etch rates of Si, Ge and their compounds, each taken as one site's barrier, it's 27 kJ/mol (30%) off, and orders only 16 of 21 clear pairs rightly, so it doesn't predict selectivities. Its 22 activation energies are 30 kJ/mol (51%) too low on average. No molecule tested an oxidation, fluoride's attack on Si, or any bond of Si or Ge but Si–O, and nothing tested HfO₂, ZrO₂, a low-k film or any III–V compound but AlN. For bonds of Ge, ωB97M-V rightly makes SiGe slower than Si in TMAH, but with a barrier 40 kJ/mol (46%) too high. That of Ge in H₂O₂ is 57 (83%) too high, which wrongly makes it slower than Si there, though it really etches far faster. In our own tests, three new searches in place of the one, with an earlier and less thorough way of following them up, moved 102 barriers by 4 kJ/mol (6%) on average, 13 of them by over 10, and by at most 26. Converging and vibrating the structures again in a triple-zeta basis on every atom moved 21 smaller cases' barriers by 1.2 kJ/mol (1.4%) on average, and by at most 4. The forces leave out the grid's response. Adding it, on a finer grid, moved 34 structures' free energies by 0.3 kJ/mol on average (0.4% of a typical barrier), and by at most 3.", "separate_reactants": {"about": "The zero of every level is the cluster alone at 1 mol/L, and the etchant together with its waters at 1 mol/L, each in the continuum. The etchant's waters are arranged as in a further search, for forms with fewer hydrogen bonds, whose softer vibrations lower the free energy. ", "cluster": {"centre": "Ge2", "centre's_charge": 0.05, "centre's_neighbours": [{"atoms": "Ge2–Si3", "group": "SiH₃, which leaves", "length_ang": 2.391, "bond_order": 1.0, "charge": 0.44}, {"atoms": "Ge2–Si1", "group": "SiH₃", "length_ang": 2.391, "bond_order": 1.0, "charge": 0.44, "angle_from_the_leaving_atom": 111}, {"atoms": "Ge2–H7", "group": "H", "length_ang": 1.545, "bond_order": 0.97, "charge": -0.07, "angle_from_the_leaving_atom": 109}, {"atoms": "Ge2–H8", "group": "H", "length_ang": 1.545, "bond_order": 0.97, "charge": -0.07, "angle_from_the_leaving_atom": 109}], "highest_filled_eV": -9.633, "lowest_empty_eV": 1.108}, "etchant_with_its_waters": {"molecules": "HF₂⁻ + 4 H₂O", "highest_filled_eV": -11.241, "imaginary_modes_counted_as_real_per_cm": ["29i", "7i"]}}, "mechanism": "direct: no adduct of the new group was found to lie on the path", "lowest_path_found": [{"point": "the reactants' complex", "molecules": "GeSi₂H₈ + HF₂⁻ + 4 H₂O", "free_energy_at_25_C_kJ_per_mol": {"ωB97M-V": 34.8, "PBE0-D3(BJ)": 32.3, "r²SCAN-D4": 30.3, "LC-ωPBE-D3(BJ)": 35.4, "ωB97M-V in C-PCM": 39.6}, "energy_without_thermal_terms_by_ωB97M-V_kJ_per_mol": -28.7, "centre": "Ge2", "centre's_charge": 0.04, "centre's_neighbours": [{"atoms": "Ge2–Si3", "group": "SiH₃, which leaves", "length_ang": 2.391, "bond_order": 1.0, "charge": 0.43}, {"atoms": "Ge2–Si1", "group": "SiH₃", "length_ang": 2.39, "bond_order": 1.0, "charge": 0.44, "angle_from_the_leaving_atom": 112}, {"atoms": "Ge2–H13", "group": "H", "length_ang": 1.546, "bond_order": 0.97, "charge": -0.07, "angle_from_the_leaving_atom": 109}, {"atoms": "Ge2–H14", "group": "H", "length_ang": 1.542, "bond_order": 0.97, "charge": -0.07, "angle_from_the_leaving_atom": 111}]}, {"point": "saddle 1", "what": "Between the two ends of its descents, Ge2–F4 forms, Ge2–Si3 breaks and H18 moves from F5 to Si3.", "unstable_mode_per_cm": "158i", "that_mode_mostly_changes": ["Si3–H18", "F5–H18"], "free_energy_at_25_C_kJ_per_mol": {"ωB97M-V": 163.4, "PBE0-D3(BJ)": 163.4, "r²SCAN-D4": 156.6, "LC-ωPBE-D3(BJ)": 175.8, "ωB97M-V in C-PCM": 161.4}, "energy_without_thermal_terms_by_ωB97M-V_kJ_per_mol": 106.4, "centre": "Ge2", "centre's_charge": 0.63, "centre's_neighbours": [{"atoms": "Ge2–Si3", "group": "SiH₃, which leaves", "length_ang": 3.257, "bond_order": 0.16, "charge": -0.04}, {"atoms": "Ge2–Si1", "group": "SiH₃", "length_ang": 2.388, "bond_order": 0.98, "charge": 0.42, "angle_from_the_leaving_atom": 84}, {"atoms": "Ge2–F4", "group": "F", "length_ang": 1.874, "bond_order": 0.49, "charge": -0.61, "hydrogen_bonds_accepted": 1, "angle_from_the_leaving_atom": 164}, {"atoms": "Ge2–H13", "group": "H", "length_ang": 1.536, "bond_order": 0.93, "charge": -0.08, "angle_from_the_leaving_atom": 66}, {"atoms": "Ge2–H14", "group": "H", "length_ang": 1.53, "bond_order": 0.94, "charge": -0.08, "angle_from_the_leaving_atom": 91}], "other_changing_bonds": [{"atoms": "Si3–H18", "length_ang": 1.933, "bond_order": 0.43}, {"atoms": "F5–H18", "length_ang": 1.094, "bond_order": 0.44}]}, {"point": "the products' complex", "molecules": "GeSiH₅F₂⁻ + SiH₄ + 4 H₂O", "free_energy_at_25_C_kJ_per_mol": {"ωB97M-V": 18.6, "PBE0-D3(BJ)": 44.0, "r²SCAN-D4": 29.2, "LC-ωPBE-D3(BJ)": 31.3, "ωB97M-V in C-PCM": 22.6}, "energy_without_thermal_terms_by_ωB97M-V_kJ_per_mol": -35.4, "centre": "Ge2", "centre's_charge": 0.69, "centre's_neighbours": [{"atoms": "Ge2–Si3", "group": "SiH₄, which leaves", "length_ang": 4.123, "bond_order": 0, "charge": 0.57}, {"atoms": "Ge2–Si1", "group": "SiH₃", "length_ang": 2.385, "bond_order": 0.97, "charge": 0.4}, {"atoms": "Ge2–F4", "group": "F", "length_ang": 1.953, "bond_order": 0.4, "charge": -0.66, "hydrogen_bonds_accepted": 1}, {"atoms": "Ge2–F5", "group": "F", "length_ang": 2.109, "bond_order": 0.28, "charge": -0.64, "hydrogen_bonds_accepted": 2}, {"atoms": "Ge2–H13", "group": "H", "length_ang": 1.532, "bond_order": 0.94, "charge": -0.1}, {"atoms": "Ge2–H14", "group": "H", "length_ang": 1.536, "bond_order": 0.93, "charge": -0.1}]}], "barrier": {"at_25_C_kJ_per_mol": {"ωB97M-V": 163.4, "PBE0-D3(BJ)": 163.4, "r²SCAN-D4": 156.6, "LC-ωPBE-D3(BJ)": 175.8, "ωB97M-V in C-PCM": 161.4}, "range_over_the_methods_kJ_per_mol": 19.2, "that_range_as_percent_of_ωB97M-V's_barrier": 12, "by_ωB97M-V_it_runs": "from the separate reactants to saddle 1", "its_parts_by_ωB97M-V_kJ_per_mol": {"energy_in_a_vacuum": 61.7, "the_continuum": 44.7, "zero_point_energy": -0.1, "thermal_enthalpy": -2.4, "minus_T_times_entropy": 59.5}, "the_same_rise_by_the_structures'_B3LYP-D4_kJ_per_mol": 172.7}, "rates": [{"celsius": 25, "barrier_by_ωB97M-V_kJ_per_mol": 163.4, "log10_of_the_rate_per_second_with_1_mol_per_L_of_etchant": {"ωB97M-V": -15.8, "PBE0-D3(BJ)": -15.8, "r²SCAN-D4": -14.7, "LC-ωPBE-D3(BJ)": -18.0, "ωB97M-V in C-PCM": -15.5}, "log10_of_the_dilute_rate_constant_from_the_separate_reactants_by_ωB97M-V_L_per_mol_s": -15.8}, {"celsius": 80, "barrier_by_ωB97M-V_kJ_per_mol": 174.2, "log10_of_the_rate_per_second_with_1_mol_per_L_of_etchant": {"ωB97M-V": -12.9, "PBE0-D3(BJ)": -12.9, "r²SCAN-D4": -11.9, "LC-ωPBE-D3(BJ)": -14.7, "ωB97M-V in C-PCM": -12.6}}], "net_reaction": {"about": "That bond's reaction with the neutral reagent, between separate molecules in the continuum with no explicit water, each at 1 mol/L but for water, which is pure. Against eight measured equilibria, ωB97M-V's net reactions are 28 kJ/mol (109%) too favourable for the four in which HF replaces a borate's OH, and 6 (47%) off on average for the rest. Against the NBS tables (Wagman et al., J. Phys. Chem. Ref. Data 11, Suppl. 2, 1982), ωB97M-V in SMD hydrates a lone HF 14 kJ/mol (43%) too weakly, and a water 4 kJ/mol (16%) too strongly, which by itself makes the side with HF too high.", "smiles": "F + [SiH3][GeH2][SiH3] >> [F][GeH2][SiH3] + [SiH4]", "free_energy_at_25_C_kJ_per_mol": {"ωB97M-V": -35.2, "PBE0-D3(BJ)": -17.0, "r²SCAN-D4": -30.0, "LC-ωPBE-D3(BJ)": -25.3, "CCSD(T)": -23.0, "ωB97M-V in C-PCM": -32.1}, "energy_without_thermal_terms_by_ωB97M-V_kJ_per_mol": -26.7}, "other_saddles_or_held_points": {"about": "These are the structures' own B3LYP-D4 energies, with no thermal terms, above the reactants' complex. None is on the paths above.", "list": [{"between": ["the products' complex", "an intermediate with the bond broken and a new group on the centre"], "is_a_saddle": true, "energy_kJ_per_mol": 148.6, "changing_bonds_ang": ["Si–H 2.00", "O–H 1.12"]}, {"between": ["the reactants' complex", "an intermediate with the bond broken and a new group on the centre"], "is_a_saddle": true, "energy_kJ_per_mol": 161.5, "changing_bonds_ang": ["Ge–Si 3.96", "Ge–F 1.86", "Ge–O 3.21"]}, {"between": ["an intermediate with the bond broken and a new group on the centre", "an intermediate with the bond broken and a new group on the centre"], "is_a_saddle": false, "energy_kJ_per_mol": 162.7, "changing_bonds_ang": ["Ge–O 3.46"]}, {"between": ["the products' complex", "an intermediate with the bond broken and a new group on the centre"], "is_a_saddle": true, "energy_kJ_per_mol": 169.6, "changing_bonds_ang": ["Si–H 1.80", "F–H 1.03", "O–H 1.30", "O–H 1.37"]}]}, "starts_in_the_search": 9090, "series": ["Ge–SiH₃, with H or SiH₃ on the centre, in which what changes is the number of SiH₃ groups on the centre", "Ge(SiH₃)–SiH₃, with H or OH on the centre, in which what changes is the number of OH groups on the centre", "Ge(SiH₃)–SiH₃, with H or F on the centre, in which what changes is the number of F groups on the centre", "MH₂ with two M′H₃ groups, one of which leaves, in which what changes is the elements M and M′", "GeH₂(SiH₃)–SiH₃ with each etchant"], "structures_ang": {"the separate cluster": ["Si -1.481 -1.152 -0.720", "Ge -0.502 0.791 0.270", "Si 1.864 0.550 0.514", "H -1.223 -2.344 0.131", "H -2.951 -0.991 -0.875", "H -0.888 -1.396 -2.061", "H -0.806 2.025 -0.609", "H -1.141 1.042 1.655", "H 2.465 1.764 1.126", "H 2.170 -0.618 1.382", "H 2.494 0.328 -0.813"], "the reactants' complex": ["Si -1.679 -0.884 3.163", "Ge 0.489 -0.813 2.160", "Si 0.817 -2.631 0.643", "F 0.674 3.039 -1.042", "F -1.272 2.387 -0.016", "O 0.443 -0.460 -2.537", "O -1.863 -0.051 -1.030", "O 0.172 2.165 -3.608", "O 2.334 0.926 -1.002", "H -2.723 -0.834 2.105", "H -1.852 -2.145 3.932", "H -1.884 0.264 4.084", "H 1.567 -0.882 3.265", "H 0.665 0.536 1.432", "H 0.942 -3.896 1.416", "H -0.339 -2.761 -0.278", "H 2.054 -2.447 -0.159", "H -0.349 2.705 -0.491", "H -0.369 -0.390 -1.984", "H 1.154 -0.086 -1.968", "H -1.682 0.812 -0.593", "H -2.004 -0.679 -0.305", "H 0.348 2.590 -2.743", "H 0.233 1.209 -3.393", "H 1.769 1.734 -0.959", "H 2.354 0.593 -0.092"], "saddle 1": ["Si 1.050 1.547 -1.153", "Ge 1.405 0.099 0.712", "Si 0.576 2.710 2.474", "F 2.341 -1.306 -0.102", "F -1.811 1.370 1.252", "O -1.154 -1.096 -2.810", "O -2.438 -0.699 -0.440", "O -1.313 -3.104 0.398", "O 0.592 -2.842 -1.571", "H 1.813 2.802 -0.949", "H 1.554 0.869 -2.377", "H -0.388 1.854 -1.324", "H 2.467 0.506 1.745", "H 0.244 -0.699 1.310", "H 1.090 2.166 3.783", "H 1.818 3.319 1.879", "H -0.172 3.942 2.928", "H -0.834 1.734 1.585", "H -0.878 -0.277 -3.248", "H -1.633 -0.815 -1.988", "H -2.149 0.028 0.152", "H -2.077 -1.524 -0.038", "H -0.870 -3.004 1.254", "H -0.582 -3.080 -0.270", "H 0.070 -2.183 -2.088", "H 1.279 -2.316 -1.112"], "the products' complex": ["Si -0.119 0.995 -1.105", "Ge 0.463 -0.639 0.533", "Si 1.912 2.835 2.215", "F 2.349 -0.742 0.038", "F -1.589 -0.609 1.020", "O -0.588 -2.481 -2.756", "O -2.602 -2.141 -0.883", "O -2.433 1.532 2.340", "O 2.180 -2.078 -2.354", "H -0.603 2.218 -0.415", "H 1.042 1.361 -1.957", "H -1.210 0.489 -1.975", "H 0.282 -2.145 0.318", "H 0.770 -0.190 1.970", "H 2.587 1.903 3.150", "H 2.155 2.402 0.819", "H 2.453 4.204 2.406", "H 0.454 2.842 2.484", "H -0.850 -1.888 -3.476", "H -1.281 -2.351 -2.064", "H -2.843 -2.989 -0.482", "H -2.279 -1.582 -0.132", "H -2.112 0.739 1.846", "H 1.207 -2.193 -2.424", "H 2.316 -1.605 -1.506", "H -1.660 2.114 2.390"]}, "run_times": ["search by a learned potential (OrbMol-v2) plus a model of solvation (26 atoms): 702 s on 32 vCPUs (AMD EPYC).", "convergence of saddles, with the descents to their ends, by B3LYP-D4 in C-PCM water, in PySCF, 6 runs (26 atoms): 447 to 2,277 s each on 8 vCPUs (AMD EPYC, Intel Xeon).", "relaxation of the lowest candidates by B3LYP-D4 in C-PCM water, in PySCF, 2 runs (26 atoms): 512 to 572 s each on 8 vCPUs (Intel Xeon).", "vibrations by B3LYP-D4 in C-PCM water, in PySCF, 3 runs (26 atoms): 676 to 966 s each on 16 vCPUs (AMD EPYC, Intel Xeon).", "def2-TZVPD single points in PySCF, in four functionals in SMD water, and in ωB97M-V also in C-PCM and a vacuum, 10 runs (2 to 26 atoms): 11 to 1,094 s each on 4 vCPUs (AMD EPYC, Intel Xeon).", "search by a learned potential (OrbMol-v2) plus a model of solvation, 2 runs (11 to 15 atoms): 19 to 422 s each on 16 vCPUs (AMD EPYC).", "relaxation of the lowest candidates by B3LYP-D4 in C-PCM water, in PySCF, 5 runs (2 to 15 atoms): 12 to 178 s each on 4 vCPUs (AMD EPYC, Intel Xeon).", "vibrations by B3LYP-D4 in C-PCM water, in PySCF, 5 runs (2 to 15 atoms): 7 to 337 s each on 4 vCPUs (AMD EPYC, Intel Xeon).", "search by a learned potential (OrbMol-v2) plus a model of solvation, 3 runs (2 to 8 atoms): 11 to 25 s each on 4 vCPUs (AMD EPYC)."]}